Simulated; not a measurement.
{"formula": "Ta2VMn3", "space_group": "P4/mmm", "property": "orbital make-up of the electronic states", "method": {"name": "r²SCAN, with Löwdin's projections of the states", "program": "our DFT code", "known_error": "In our tests on 61 crystals, our DFT code and VASP agreed within 0.05 eV on a centre and 1 point on a share nine times in ten, but another choice of orbitals often changes a share by 10 to 60% of itself, and typically moves a centre by 0.1 eV, or by 0.3 for an early metal's d and 0.7 for a metal's p."}, "notes": ["Our DFT code projects the states on free atoms' orbitals, made orthogonal by Löwdin's method, and our own script averages over energy, so counts and shares are approximate.", "A shell's centre is the mean energy of the middle 80% of its filled states, over all its element's atoms, and its marks are the means around their 10% and 90% points. Its count includes its share of the bonds, so a formally empty shell has one too.", "Energies are from the Fermi level, and states are counted down to −12 eV, or −17 for Ta 5d and V 3d. A shell may have gaps between its marks, so its centre is a mean and needn't be a level. Weight in a distant band can pull a mark far out, and the centre too.", "Densities of states are of both spins, and are converged to about 5%, except beside narrow peaks and in dips. Those at the Fermi level are averaged over about 0.1 eV, so beside a steep edge they take in its tail.", "The rest of the states lies in shells that aren't named, such as most elements' outer s, or in no orbital, as between the atoms. Most metals' empty p shells aren't projected on, so their neighbours' counts and shares take in part of that weight.", "These states are calculated without spin–orbit coupling, which would split Ta 5d."], "values": {"filled_shells": {"Ta 5d": {"electrons_per_atom": 4.0, "centre_eV": -2.91, "lower_mark_eV": -4.7, "upper_mark_eV": -1.2}, "V 3d": {"electrons_per_atom": 3.9, "centre_eV": -2.21, "lower_mark_eV": -3.8, "upper_mark_eV": -1.0}, "Mn 3d": {"electrons_per_atom": 6.0, "centre_eV": -1.94, "lower_mark_eV": -3.7, "upper_mark_eV": -0.8}}, "states_at_the_fermi_level_per_eV_per_atom": 0.24, "mean_states_per_eV_per_atom_in_ranges_from_the_fermi_level": {"−1.5 to 0 eV": 1.13, "−0.3 to 0 eV": 0.26, "0 to 0.3 eV": 0.23, "0 to 1.5 eV": 1.21}, "shares_at_the_fermi_level_percent": {"Mn 3d": 44, "Ta 5d": 17, "V 3d": 14, "the rest": 25}, "states_at_the_fermi_level_per_eV_per_atom_of_its_element": {"Ta 5d": 0.12, "V 3d": 0.2, "Mn 3d": 0.21}}, "structure": {"cell": {"a": 2.989, "c": 8.956}, "sites": [["Ta", "2g", 0, 0, 0.3285], ["V", "1a", 0, 0, 0], ["Mn", "1d", 0.5, 0.5, 0.5], ["Mn", "2h", 0.5, 0.5, 0.1562]], "relaxed_in": "r²SCAN", "starting_structure": "a calculated one from the Alexandria database"}, "ground_state": {"method": "r²SCAN", "program": "our DFT code", "energy_above_hull_meV_per_atom": 68, "magnetic_order": "none"}, "notes_on_the_results": {"notes": ["Within 1.5 eV of the Fermi level the density of states, per eV and atom and averaged over about 0.1 eV, is highest (2.73) at +1.20 eV. Within 1.5 eV of the Fermi level it is lowest (0.23) at +0.10 eV."]}, "run_times": {"this_property": ["Our DFT code, r²SCAN single point with density of states (6 atoms, 576 k-points, 3,872-point k-mesh for the density of states): 36 s on 4 vCPUs (AMD EPYC)."]}}